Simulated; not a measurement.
{"formula": "AgCl2", "space_group": "C2/m", "property": "magnetic ordering temperature, exchange couplings and magnons", "method": {"name": "r²SCAN+rVV10 fit to collinear orders' energies, with a classical Monte Carlo", "program": "The DFT code and UppASD 6.0.2", "known_error": "Our tests had too few crystals with such spins to give its error."}, "notes": ["These values belong to the calculated collinear order, which may well not be the real one, and another order would have others.", "The couplings are from the energies of collinear orders, with the relaxed crystal held. 28 runs were made, in cells of up to 12 atoms. The k-meshes have 60 to 140 points. The order's distortion, which is averaged out of the structure, is left out of these runs too. It lowers the calculated order, so the model can understate that order's stability and its ordering temperature.", "The Curie–Weiss temperature is much rougher than an ordering temperature, and can have the wrong sign where couplings compete.", "A coupling's neighbours are the number of such pairs that an atom of its first site has, on average.", "With the same couplings, quantum spins S would have mean-field and Curie–Weiss temperatures (S + 1)/S times as large as these classical ones.", "The remaining notes are on the crystal's structure and ground state.", "Without a U, the gap in r²SCAN+rVV10 of a compound with moments on an open d shell can be several times too narrow.", "r²SCAN+rVV10 can choose the wrong magnetic order, or give one to a crystal that really has none."], "caution": "Some of these results are doubtful; see the notes after them.", "values": {"neel_temperature_K": null, "mean_field_temperature_K": null, "curie_weiss_temperature_K": -97, "model_keeps_the_order": null, "magnon_bandwidth_meV": null, "mean_spins_with_what_they_induce_μB": {"Ag": 0.9}, "chief_couplings": [{"pair": "Ag–Ag", "distance_Å": 3.56, "neighbours": 2, "spins": "half opposed", "J_meV": 11.1}, {"pair": "Ag–Ag", "distance_Å": 6.73, "neighbours": 2, "spins": "opposed", "J_meV": -14.3}, {"pair": "Ag–Ag", "distance_Å": 7.12, "neighbours": 2, "spins": "opposed", "J_meV": -9.3}]}, "structure": {"cell": {"a": 7.164, "b": 3.561, "c": 6.73, "beta": 123.28}, "sites": [["Ag", "2a", 0, 0, 0], ["Cl", "4i", 0.5061, 0, 0.2556]], "relaxed_in": "r²SCAN+rVV10", "starting_structure": "a calculated one, made by putting other elements into a structure from the Materials Project or the Crystallography Open Database and relaxing it with the learned potential PET-OMat"}, "ground_state": {"method": "r²SCAN+rVV10", "program": "dft", "energy_above_hull_meV_per_atom": 7, "magnetic_order": "antiferromagnetic"}, "notes_on_the_results": {"notes": ["They are fitted to E = −Σ J e·e over pairs of unit vectors, so a positive J favours parallel spins. There are 7 couplings, out to 7.1 Å, which take in those of longer bonds. Of the couplings, 4 are too small to tell from none, and taken as none. The fit misses the energies by 2.3 meV per spin, where those energies span 56 meV per spin. So large a misfit could hide weak couplings that matter, so the results are rough. Divalent silver is like divalent copper, for which KCuF₃ came out over four times too warm, and it has hardly been tested here.", "All of one atom's couplings add up to: Ag +47.1 meV. In such a sum each counts as positive where it favours this order. In the model, parallel spins lie 36 meV per spin above this order, with the structure held.", "Cooled in UppASD, the model ends in a spiral or canted state, 1.6 meV per spin below this order. That gain is 6.5% of the cooled state's energy. In that state the Ag–Ag pairs at 3.56 Å that are opposed in this order have a mean cosine of +0.29, and the Ag–Ag pairs at 3.56 Å that are parallel in this order have a mean cosine of +0.29. The gain is under twice what the fit misses its own energies by, so it doesn't show which state is really lower.", "In a classical Monte Carlo (UppASD) the cooled state orders at 80 K, against 191 K in mean field. Since that state isn't the collinear order that was calculated, neither of its temperatures is given as a value. In one direction its order has next to no stiffness, since its layers or chains are hardly coupled or since couplings cancel, and a lone layer or chain of such spins never quite orders. So the Monte Carlo's figure is only an estimate: the temperature at which the order spreads across the finite sample that was simulated, or across one of its layers. Whether and where the real crystal orders would depend on its anisotropy and on quantum fluctuations, which are left out.", "The remaining notes are on the crystal's structure and ground state.", "Learned potentials relaxed some other structures of this formula and put them higher, and DFT didn't calculate them, so one may still be lower.", "A non-collinear magnetic order, of which none was calculated, is likely to be lower.", "In its magnetic order, a distortion shifts atoms by up to 0.02 Å, which is averaged out in the structure that is given."]}, "run_times": {"this_property": ["r²SCAN+rVV10 single point, 22 runs (spin-polarised): from 4 s to 18 s (both of those: 12 atoms, 70 k-points) on 16 vCPUs, summing to 4.0 min.", "r²SCAN+rVV10 single point, 6 runs (6 atoms, spin-polarised): from 11 s to 19 s (both of those: 128 k-points) on 4 vCPUs (Intel Xeon), summing to 84 s.", "UppASD, classical Heisenberg Monte Carlo temperature scan with the model's ground state (4 spins and 12 couplings per cell, supercells of some thousands of spins): 3.0 min on 16 vCPUs (AMD EPYC).", "Together these used 2.0 vCPU-hours."]}}